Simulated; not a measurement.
{"formula": "HgCd4O5", "space_group": "C2/m", "property": "Seebeck coefficient against doping and temperature", "of": {"carriers": "electrons"}, "method": {"name": "Boltzmann equation at a constant relaxation time, on r²SCAN's bands with spin–orbit coupling", "program": "The DFT code and BoltzTraP2 26.3.1", "known_error": "In our tests on six undoped semimetals at 300 K, it had the wrong sign in four, and missed the measured coefficients by 9 to 177 μV/K. In later tests with the DFT code on ScAs and WSi₂, whose bands overlap by over 1 eV, it had the right signs, and missed their small coefficients by up to 7 μV/K. Our only test on a doped crystal whose bands overlap by over 0.1 eV in r²SCAN was Cu₃SbSe₄, which is really a semiconductor, and there it missed measured coefficients by up to 340 μV/K."}, "notes": ["BoltzTraP2 interpolated the bands from 618 k-points that symmetry leaves distinct, and misses further points near the edges by about 10 meV.", "Each mass is that of one parabolic band with as many electrons and the same conductivity or Seebeck coefficient. Those are of the electrons alone, and count the undoped crystal's own among them.", "The values without an axis are for grains of all orientations side by side. In so low a symmetry the axes are the conductivity's principal ones, which are found anew at each doping and temperature.", "While one sign of carrier conducts, the coefficient depends on how the relaxation time changes with energy, and not on its length. The second set of values has scattering in proportion to the density of states, which in doped crystals missed measurements by more, nearly always falling short, and sometimes had the wrong sign. Among undoped semimetals it had the measured sign in CoSi, NbP, NbAs, TaAs and ScAs, but on r²SCAN's bands not in Fe₂VAl.", "Doping only moves the Fermi level in the static crystal's bands, which is crude at 10²¹ per cm³. Phonon drag and polarons are left out, and whether the crystal can be so doped or so heated isn't calculated."], "caution": "Some of these results are doubtful; see the notes after them.", "structure": {"cell": {"a": 11.124, "b": 3.349, "c": 8.218, "beta": 119.73}, "sites": [["Hg", "2a", 0, 0, 0], ["Cd", "4i", 0.2022, 0, 0.7983], ["Cd", "4i", 0.4023, 0, 0.6011], ["O", "2c", 0, 0, 0.5], ["O", "4i", 0.2018, 0, 0.3059], ["O", "4i", 0.3947, 0, 0.1059]], "relaxed_in": "r²SCAN", "starting_structure": "a calculated one from the Alexandria database"}, "values": {"net_doping_per_cm3": [1e+18, 1e+19, 1e+20, 1e+21], "seebeck_coefficient_microvolt_per_K": {"300 K": [37, 34, -1, null], "600 K": [30, 27, 1, null], "900 K": [17, 16, -3, null]}, "seebeck_coefficient_with_scattering_by_density_of_states_microvolt_per_K": {"300 K": [-80, -76, -31, null], "600 K": [-39, -38, -23, null], "900 K": [-31, -30, -23, null]}, "seebeck_coefficient_by_axis_microvolt_per_K": {"best conducting": {"300 K": [45, 42, 2, null], "600 K": [36, 33, 5, null], "900 K": [23, 21, 1, null]}, "second": {"300 K": [32, 29, -2, null], "600 K": [28, 26, 0, null], "900 K": [18, 16, -3, null]}, "third": {"300 K": [33, 30, -3, null], "600 K": [24, 22, -3, null], "900 K": [11, 9, -8, null]}}, "conductivity_over_relaxation_time_1e18_per_ohm_m_s": {"300 K": [18, 18, 18, null], "600 K": [22, 22, 22, null], "900 K": [27, 27, 27, null]}, "conductivity_over_relaxation_time_by_axis_1e18_per_ohm_m_s": {"best conducting": {"300 K": [19, 19, 18, null], "600 K": [23, 23, 23, null], "900 K": [27, 27, 28, null]}, "second": {"300 K": [18, 18, 18, null], "600 K": [22, 22, 22, null], "900 K": [27, 27, 27, null]}, "third": {"300 K": [17, 17, 17, null], "600 K": [21, 21, 22, null], "900 K": [26, 26, 27, null]}}, "undoped_seebeck_coefficient_microvolt_per_K": {"300 K": 37, "600 K": 30, "900 K": 18}, "undoped_seebeck_coefficient_with_scattering_by_density_of_states_microvolt_per_K": {"300 K": -80, "600 K": -39, "900 K": -31}, "undoped_seebeck_coefficient_by_axis_microvolt_per_K": {"best conducting": {"300 K": 45, "600 K": 37, "900 K": 23}, "second": {"300 K": 32, "600 K": 29, "900 K": 18}, "third": {"300 K": 33, "600 K": 24, "900 K": 11}}, "undoped_conductivity_over_relaxation_time_1e18_per_ohm_m_s": {"300 K": 18, "600 K": 22, "900 K": 27}, "undoped_conductivity_over_relaxation_time_by_axis_1e18_per_ohm_m_s": {"best conducting": {"300 K": 19, "600 K": 23, "900 K": 27}, "second": {"300 K": 18, "600 K": 22, "900 K": 27}, "third": {"300 K": 18, "600 K": 21, "900 K": 26}}, "undoped_carriers_of_each_sign_per_cm3": {"300 K": 1.1e+20, "600 K": 1.4e+20, "900 K": 1.9e+20}, "fermi_level_above_the_conduction_band_bottom_eV": {"300 K": [0.35, 0.36, 0.4, null], "600 K": [0.44, 0.44, 0.48, null], "900 K": [0.52, 0.52, 0.56, null]}, "conductivity_mass_in_electron_masses": {"300 K": [0.2, 0.2, 0.2, null], "600 K": [0.22, 0.22, 0.22, null], "900 K": [0.23, 0.24, 0.24, null]}, "seebeck_mass_in_electron_masses": {"300 K": [0.15, 0.15, 0.15, null], "600 K": [0.16, 0.16, 0.16, null], "900 K": [0.17, 0.17, 0.18, null]}, "highest_power_factor_over_relaxation_time_1e10_W_per_m_K2_s": {"300 K": 0.56, "600 K": 2.1, "900 K": 4.3}, "doping_at_that_power_factor_per_cm3": {"300 K": 3e+20, "600 K": 4e+20, "900 K": 4e+20}, "seebeck_coefficient_at_that_power_factor_microvolt_per_K": {"300 K": -13, "600 K": -24, "900 K": -33}, "overlap_of_these_bands_eV": 0.34}, "ground_state": {"method": "r²SCAN", "program": "dft", "energy_above_hull_meV_per_atom": 47, "magnetic_order": "none"}, "notes_on_the_results": {"notes": ["The undoped crystal's own electrons and holes change the coefficient by 10 μV/K or more up to 10²⁰ per cm³ at 300 K, up to 10²⁰ at 600 K and up to 10²⁰ at 900 K, and the second set's often at heavier doping and lower temperature too. Those values, of which some even have their sign reversed, hang on the overlap, and on giving electrons and holes the same relaxation time. r²SCAN can close a real gap.", "The bands have an overlap of 0.34 eV, against an overlap of 0.33 eV without spin–orbit coupling. A narrow gap or an overlap can change much with the method, and these results with it.", "Within 0.3 eV of their bottom, the conduction bands have minima at a point near k = (0, 0.03, 0) (2 valleys). Here k is in the reciprocal axes of the conventional cell. Valleys with a barrier of under 15 meV between them count as one.", "If the real crystal has a gap, even HSE06 may leave it too narrow or closed, since the structure was relaxed without one, which can move the bonds that set it.", "The undoped values hang on the overlap, and the coefficient above all on the assumption that electrons and holes have the same relaxation time. At 300, 600 and 900 K the two sets disagree even in its sign, so the bands alone don't settle it.", "A null Seebeck coefficient at one doping is where the Fermi level would lie over 0.5 eV beyond the overlap, which wasn't calculated.", "The highest power factor is sought among the dopings of 10¹⁷ to 10²¹ per cm³ that give the coefficient the carriers' own sign, and leave the Fermi level within 0.5 eV of the overlap. At 900 K it is still rising at one of those limits. At 300, 600 and 900 K its coefficient is under 100 μV/K in size, so the carriers' own conduction of heat would leave a poor thermoelectric.", "The remaining notes are on the crystal's structure and ground state.", "The ground state's bands, in r²SCAN, touch or overlap only slightly, and that functional can close a real gap.", "Spin–orbit coupling takes the ground state's density of states at the Fermi level from 0.05 to 0.03 per eV per atom."]}, "run_times": {"this_property": ["r²SCAN+SOC single point with band energies, 3 runs (10 atoms, 400 k-points): from 27 s (bands at 85 k-points) to 52 s (bands at 270 k-points) on 16 vCPUs, summing to 2.1 min.", "BoltzTraP2, band interpolation and Boltzmann transport (10 atoms, 9 bands, 618 irreducible k-points): 11 s on 4 vCPUs (AMD EPYC).", "BoltzTraP2, band interpolation and search for valleys (10 atoms, 9 bands, 618 irreducible k-points): 9 s on 4 vCPUs (AMD EPYC).", "Together these used 35 vCPU-minutes."]}}